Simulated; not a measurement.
{"formula": "Ta2NbGe", "space_group": "Cmcm", "property": "orbital make-up of the electronic states", "method": {"name": "r²SCAN, with Löwdin's projections of the states", "program": "our DFT code", "known_error": "In our tests on 61 crystals, our DFT code and VASP agreed within 0.05 eV on a centre and 1 point on a share nine times in ten, but another choice of orbitals often changes a share by 10 to 60% of itself, and typically moves a centre by 0.1 eV, or by 0.3 for an early metal's d and 0.7 for a metal's p."}, "notes": ["Our DFT code projects the states on free atoms' orbitals, made orthogonal by Löwdin's method, and our own script averages over energy, so counts and shares are approximate.", "A shell's centre is the mean energy of the middle 80% of its filled states, over all its element's atoms, and its marks are the means around their 10% and 90% points. Its count includes its share of the bonds, so a formally empty shell has one too.", "Energies are from the Fermi level, and states are counted down to −17 eV. A shell may have gaps between its marks, so its centre is a mean and needn't be a level. Weight in a distant band can pull a mark far out, and the centre too.", "Densities of states are of both spins, and are converged to about 5%, except beside narrow peaks and in dips. Those at the Fermi level are averaged over about 0.1 eV, so beside a steep edge they take in its tail.", "The rest of the states lies in shells that aren't named, such as most elements' outer s, or in no orbital, as between the atoms. Most metals' empty p shells aren't projected on, so their neighbours' counts and shares take in part of that weight.", "These states are calculated without spin–orbit coupling, which would split Ta 5d."], "structure": {"cell": {"a": 3.482, "b": 9.872, "c": 8.13}, "sites": [["Ta", "8f", 0, 0.1397, 0.0524], ["Nb", "4c", 0, 0.4624, 0.25], ["Ge", "4c", 0, 0.7506, 0.25]], "relaxed_in": "r²SCAN", "starting_structure": "a calculated one from the Alexandria database"}, "values": {"filled_shells": {"Ta 5d": {"electrons_per_atom": 4.0, "centre_eV": -2.09, "lower_mark_eV": -5.1, "upper_mark_eV": -0.5}, "Nb 4d": {"electrons_per_atom": 4.3, "centre_eV": -2.0, "lower_mark_eV": -4.6, "upper_mark_eV": -0.6}, "Ge 4s": {"electrons_per_atom": 1.2, "centre_eV": -9.77, "lower_mark_eV": -10.7, "upper_mark_eV": -5.7}, "Ge 4p": {"electrons_per_atom": 3.0, "centre_eV": -3.74, "lower_mark_eV": -5.7, "upper_mark_eV": -1.4}}, "states_at_the_fermi_level_per_eV_per_atom": 0.46, "mean_states_per_eV_per_atom_in_ranges_from_the_fermi_level": {"−1.5 to 0 eV": 0.91, "−0.3 to 0 eV": 0.55, "0 to 0.3 eV": 0.41, "0 to 1.5 eV": 0.52}, "shares_at_the_fermi_level_percent": {"Ta 5d": 61, "Nb 4d": 28, "Ge 4p": 3, "the rest": 7}, "states_at_the_fermi_level_per_eV_per_atom_of_its_element": {"Ta 5d": 0.56, "Nb 4d": 0.52, "Ge 4s": 0.008, "Ge 4p": 0.06}}, "ground_state": {"method": "r²SCAN", "program": "our DFT code", "energy_above_hull_meV_per_atom": 56, "magnetic_order": "none"}, "notes_on_the_results": {"notes": ["Within 1.5 eV of the Fermi level the density of states, per eV and atom and averaged over about 0.1 eV, is highest (1.37) at −1.20 eV. It stays above half of that from −2.88 to −0.68 eV, which reaches beyond those 1.5 eV. Within 1.5 eV of the Fermi level it is lowest (0.35) at +0.45 eV."]}, "run_times": {"this_property": ["Our DFT code, r²SCAN single point with density of states (8 atoms, 605 k-points, 3,200-point k-mesh for the density of states): 27 s on 16 vCPUs (AMD EPYC)."]}}